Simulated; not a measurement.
{"formula": "As2Se3", "space_group": "P-3m1", "property": "relaxed structure and formation energy", "method": {"name": "r²SCAN+rVV10", "program": "dft", "known_error": "On layered crystals in our tests, it missed measured formation enthalpies by 0.08 eV per atom and volumes by 1.9% on average. Its competing phases and elements may have used any of our builds. Put on one zero, their energies agreed within 0.13 meV per atom in nine of ten, but about one magnetic run in fifty ended in another state."}, "notes": ["A learned potential took the relaxation's first steps, and DFT finished it. No distortion of lower symmetry was looked for, except any that an order of spins or orbitals brings, so the crystal may be unstable against one.", "The hull is built from a list of measured and predicted phases of these elements, in the same method. Most of those were relaxed by a learned potential and then loosely by DFT, which in a few left the potential's cell as it was.", "A label such as Se1 counts that element's sites, in the structure's order.", "The formation energy is relative to grey As and trigonal Se."], "caution": "Some of these results are doubtful; see the notes after them.", "structure": {"cell": {"a": 3.764, "c": 9.514}, "sites": [["As", "2d", "1/3", "2/3", 0.1845], ["Se", "1a", 0, 0, 0], ["Se", "2d", "1/3", "2/3", 0.6623]], "relaxed_in": "r²SCAN+rVV10", "before_relaxation": {"source": "a calculated one from the Alexandria database", "space_group": "P-3m1", "cell": {"a": 3.808, "c": 10.067}, "sites": [["As", "2d", "1/3", "2/3", 0.1756], ["Se", "1a", 0, 0, 0], ["Se", "2d", "1/3", "2/3", 0.6787]]}}, "values": {"formation_energy_eV_per_atom": -0.098, "energy_above_hull_meV_per_atom": 39, "cohesive_energy_eV_per_atom": 2.94, "band_gap_eV": 0.66, "gap_is_direct": true, "least_direct_gap_eV": 0.66, "density_g_per_cm3": 5.5, "volume_Å3_per_atom": 23.35, "magnetic_order": "none", "dimensions_of_bonding": 2, "is_polar": false, "nearest_neighbours_Å": {"As–Se": 2.62}, "neighbours": {"As": "6 Se (3 at 2.62 and 3 at 2.79 Å) [AsSe₆ octahedron, angles 85 to 92°]", "Se1": "6 As at 2.79 Å", "Se2": "3 As at 2.62 Å"}, "lowest_mixture_of_other_formulas": [{"formula": "AsSe2", "space_group": "C2", "share_of_atoms": 0.6, "formation_energy_eV_per_atom": -0.099, "structure_is_from": "Alexandria"}, {"formula": "As4Se4", "space_group": "P2_1/c", "share_of_atoms": 0.4, "formation_energy_eV_per_atom": -0.108, "structure_is_from": "the Materials Project"}], "energy_above_that_mixture_meV_per_atom": 5}, "measured": ["Measured on As2Se3 (phase not stated): cohesive energy 2.93 eV per atom (heats of formation).", "Measured on As2Se3 (amorphous): density 4.61 g/cm³ (298 K).", "Measured on As2Se3 (amorphous, glass): density 4.64 g/cm³.", "Measured on As2Se3 (amorphous): density 4.62 g/cm³ (bulk glass).", "Measured on As2Se3 (phase not stated): formation enthalpy -102.51 kJ/mol, or -0.21249 eV/atom (single crystal, 298.15 K).", "Measured on As2Se3 (phase not stated): formation enthalpy -24.5 kcal/mol (298 K).", "Measured on As2Se3 (phase not stated): formation enthalpy -102.6 kJ/mol.", "Measured on As2Se3 (amorphous): optical gap 1.76 eV (300 K, liquid quenched).", "Measured on As40Se60 (amorphous): optical gap 1.77 eV.", "Measured on As2Se3 (amorphous): optical gap 1.8 eV (300 K, optical absorption).", "Measured on As2Se3 (phase not stated): smallest direct gap 2.2 eV (single crystal, optical absorption and photoconduction).", "Measured on As2Se3 (phase not stated): smallest direct gap 2.0 eV (single crystal, 300 K, optical absorption).", "Measured on As2Se3 (P21/c): volume 25.93 Å³/atom (diffraction).", "Measured on As2Se3 (P21/c): volume 25.62 Å³/atom (diffraction)."], "notes_on_the_results": {"notes": ["With a gap as narrow as this crystal's, r²SCAN+rVV10 can put the wrong valley lowest, as it does in Ge.", "Through its 6 Se, As shares edges with 9 As, and corners with 3 As (As–Se–As 180°).", "The strongest bonds, judged by their lengths, form layers, and the shortest contact between those is Se–Se at 3.78 Å.", "The crystal lies 39 meV per atom above another structure of this formula, a measured one (COD 9011471) in space group P2_1/c. That structure has a formation energy of −0.137 eV per atom and 26.1 Å³ per atom, and is listed with 20 atoms in its primitive cell. On its own mesh of k-points, that structure's gap is 1.6 eV in r²SCAN+rVV10.", "No moments survive from a start with parallel spins.", "The band gap is direct, at Γ. The valence bands are as high at a point near k = (0, 0.15, 0.38), to within 0.01 eV. Here k is in the reciprocal axes of the conventional cell.", "At its size, the gap in r²SCAN+rVV10 is typically 20 to 40% too narrow, by our tests, and can be under half the real one."]}, "run_times": {"relaxation_and_ground_state": ["The learned potential PET-MAD, first guess at the structure, which DFT may not use (5 atoms): 11 s on 4 vCPUs (AMD EPYC).", "r²SCAN+rVV10 single point (5 atoms, 72 k-points, spin-polarised): 4 s on 4 vCPUs (AMD EPYC).", "r²SCAN+rVV10 relaxation, 2 runs (5 atoms): 10 s (400 k-points, 5 steps) and 12 s (144 k-points, 7 steps) on 4 vCPUs (AMD EPYC).", "r²SCAN+rVV10 single point with band energies, 4 runs (5 atoms, 243 k-points): from 6 s (bands at 36 k-points) to 10 s (bands at 52 k-points) on 4 vCPUs, summing to 29 s.", "Together these used 4.4 vCPU-minutes."]}}